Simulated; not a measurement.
{"formula": "MgSc2Se4", "space_group": "Fd-3m", "property": "phonon spectrum", "method": {"name": "harmonic phonons by finite displacements in r²SCAN", "program": "The DFT code for the forces and phonopy 4.13 for the interpolation, with our own scripts for the force constants and sums", "known_error": "In our tests of r²SCAN on insulators without moments, the highest optical frequency at Γ, without any longitudinal shift, was typically 1.3% from the measured one (91 crystals) and the entropy at 298 K 1.2% (62), with nine in ten within about 6 and 4%, but one soft polar mode was 30% too low."}, "notes": ["The force constants are from frozen waves at 3 distinct wavevectors, on a superlattice that is at least 15 Å across.", "The LO–TO splitting is from Born charges and ε∞ found by perturbation theory with r²SCAN.", "The optical frequencies at Γ are without the shift of the longitudinal modes.", "The sums over the modes are given whether or not the crystal survives to each temperature, and leave out anharmonicity and thermal expansion.", "An instability between the calculated wavevectors could be missed, as could a weak one to a uniform strain.", "The Debye temperature is that of a Debye spectrum with the same mean frequency, and can lie far from the usual one, which rests on the sound waves.", "The dispersion's lines are in the reciprocal axes of the conventional cell, and run from Γ up to the wave that doubles the primitive cell. A point with * is interpolated, which is least sure for the lowest branches, and can make a real mode imaginary. At ζ = 0 the longitudinal modes have their shift for that direction.", "The remaining notes are on the crystal's structure and ground state.", "The gap in r²SCAN is typically 20 to 30% too narrow, by our tests."], "caution": "The crystal's structure or ground state is in some doubt; see the notes after the results.", "values": {"has_imaginary_modes": false, "highest_frequency_cm-1": 320, "optical_frequencies_at_gamma_cm-1": [70, 70, 70, 90, 90, 90, 108, 108, 120, 120, 120, 125, 125, 128, 128, 128, 165, 165, 165, 184, 184, 184, 186, 187, 187, 187, 191, 191, 214, 261, 261, 261, 274, 274, 274, 290, 290, 290, 298], "highest_longitudinal_frequency_at_gamma_cm-1": 320, "frequencies_at_zone_boundary_cm-1": {"L": [43, 43, 64, 68, 68, 94, 94, 100, 100, 107, 110, 119, 123, 123, 125, 133, 133, 137, 137, 150, 159, 159, 178, 182, 186, 187, 187, 191, 191, 220, 220, 250, 250, 251, 260, 267, 267, 271, 271, 286, 303, 315], "X": [56, 56, 68, 68, 91, 91, 98, 98, 98, 98, 122, 122, 124, 124, 129, 129, 137, 137, 142, 142, 155, 155, 170, 170, 187, 187, 188, 188, 222, 222, 240, 240, 254, 254, 261, 261, 263, 263, 272, 272, 301, 301]}, "dispersion_cm-1": {"(ζ, 0, 0)": {"ζ = 0": [0, 0, 0, 70, 70, 70, 90, 90, 91, 108, 108, 120, 120, 120, 125, 125, 128, 128, 128, 165, 165, 165, 184, 184, 184, 186, 187, 187, 191, 191, 214, 225, 261, 261, 274, 274, 274, 290, 290, 290, 298, 320], "ζ = 1/2*": [40, 40, 63, 69, 69, 77, 95, 96, 96, 102, 104, 123, 123, 123, 124, 128, 128, 131, 142, 158, 159, 159, 180, 186, 186, 186, 190, 191, 202, 202, 203, 238, 260, 260, 269, 269, 271, 282, 282, 282, 295, 313], "ζ = 1": [56, 56, 68, 68, 91, 91, 98, 98, 98, 98, 122, 122, 124, 124, 129, 129, 137, 137, 142, 142, 155, 155, 170, 170, 187, 187, 188, 188, 222, 222, 240, 240, 254, 254, 261, 261, 263, 263, 272, 272, 301, 301]}, "(ζ, ζ, 0)": {"ζ = 0": [0, 0, 0, 70, 70, 70, 90, 90, 91, 108, 108, 120, 120, 120, 125, 125, 128, 128, 128, 165, 165, 165, 184, 184, 184, 186, 187, 187, 191, 191, 214, 225, 261, 261, 274, 274, 274, 290, 290, 290, 298, 320], "ζ = 1/2*": [40, 57, 68, 71, 71, 86, 92, 94, 97, 104, 109, 124, 125, 126, 127, 130, 132, 138, 138, 146, 155, 160, 179, 182, 184, 188, 190, 192, 204, 206, 219, 246, 251, 258, 262, 266, 268, 271, 276, 290, 294, 311], "ζ = 1": [56, 56, 68, 68, 91, 91, 98, 98, 98, 98, 122, 122, 124, 124, 129, 129, 137, 137, 142, 142, 155, 155, 170, 170, 187, 187, 188, 188, 222, 222, 240, 240, 254, 254, 261, 261, 263, 263, 272, 272, 301, 301]}, "(ζ, ζ, ζ)": {"ζ = 0": [0, 0, 0, 70, 70, 70, 90, 90, 91, 108, 108, 120, 120, 120, 125, 125, 128, 128, 128, 165, 165, 165, 184, 184, 184, 186, 187, 187, 191, 191, 214, 225, 261, 261, 274, 274, 274, 290, 290, 290, 298, 320], "ζ = 1/4*": [28, 28, 64, 67, 72, 72, 94, 94, 98, 98, 104, 122, 122, 122, 127, 127, 127, 136, 136, 156, 162, 162, 183, 185, 187, 187, 190, 190, 196, 199, 199, 238, 260, 260, 269, 272, 272, 279, 279, 291, 298, 318], "ζ = 1/2": [43, 43, 64, 68, 68, 94, 94, 100, 100, 107, 110, 119, 123, 123, 125, 133, 133, 137, 137, 150, 159, 159, 178, 182, 186, 187, 187, 191, 191, 220, 220, 250, 250, 251, 260, 267, 267, 271, 271, 286, 303, 315]}}, "density_of_states": {"bin_width_cm-1": 20, "percent_of_modes": [0, 1, 3, 8, 9, 6, 18, 7, 4, 13, 3, 3, 7, 11, 5, 3, 0]}, "mean_frequency_cm-1": 170, "mean_frequency_by_element_cm-1": {"Mg": 237, "Sc": 196, "Se": 139}, "debye_temperature_of_the_mean_frequency_K": 325, "widest_gap_cm-1": 0, "zero_point_energy_meV_per_atom": 31.6, "vibrational_free_energy_meV_per_atom": {"50 K": 31, "100 K": 27, "200 K": 8, "298 K": -22, "600 K": -156, "1000 K": -393}, "vibrational_entropy_J_per_K_mol_atoms": {"50 K": 3.5, "100 K": 11.3, "200 K": 24.5, "298 K": 33.6, "600 K": 50.4, "1000 K": 63.0}, "isochoric_heat_capacity_J_per_K_mol_atoms": {"50 K": 7.1, "100 K": 15.6, "200 K": 21.7, "298 K": 23.4, "600 K": 24.5, "1000 K": 24.8}, "isochoric_specific_heat_at_298_K_J_per_g_K": 0.381, "mean_on_site_force_constant_N_per_m": {"Mg": 88, "Sc": 116, "Se": 106}, "rms_displacement_along_one_axis_at_298_K_Å": {"Mg": 0.108, "Sc": 0.103, "Se": 0.099}, "rms_displacement_along_one_axis_at_0_K_Å": {"Mg": 0.059, "Sc": 0.049, "Se": 0.043}}, "structure": {"origin_choice": 2, "cell": {"a": 11.176}, "sites": [["Mg", "8a", 0.125, 0.125, 0.125], ["Sc", "16d", 0.5, 0.5, 0.5], ["Se", "32e", 0.2575, 0.2575, 0.2575]], "relaxed_in": "r²SCAN", "starting_structure": "a calculated one from the Materials Project"}, "ground_state": {"method": "r²SCAN", "program": "dft", "energy_above_hull_meV_per_atom": 0, "magnetic_order": "none"}, "notes_on_the_results": {"notes": ["The zone's boundary is listed only where a wave doubles the cell. The softest mode there has 75% of its kinetic energy on Se and 23% on Sc, and moves the atoms mostly across the wavevector.", "The spectrum has no gap wider than 6 cm⁻¹.", "The remaining notes are on the crystal's structure and ground state.", "Learned potentials relaxed some other structures of this formula and put them higher, and DFT didn't calculate them, so one may still be lower."]}, "run_times": {"this_property": ["r²SCAN single point (14 atoms, 4×4×4 k-mesh): 13 s on 4 vCPUs (AMD EPYC).", "r²SCAN single point, 14 runs: from 16 s (14 atoms, 4×4×4 k-mesh) to 85 s (28 atoms, 32 k-points) on 16 vCPUs, summing to 7.5 min.", "r²SCAN DFPT permittivity and Born charges with their ground state (14 atoms, 4×4×4 k-mesh, further k-points of its own for the field's response): 20 s on 16 vCPUs (AMD EPYC).", "phonopy, phonon spectrum and thermal properties from given force constants (14 atoms): 3 s on 4 vCPUs (Intel Xeon).", "phonopy, phonon density of states from given force constants (14 atoms): 2 s on 4 vCPUs (Intel Xeon).", "phonopy, phonon dispersion from given force constants (14 atoms): 2 s on 4 vCPUs (Intel Xeon).", "Together these used 2.1 vCPU-hours."]}}